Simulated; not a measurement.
{"fragment": "CHCC", "formula": "C3H", "face": "Al₃Ta(110)", "about": "Part of a network of reactions for the thermal atomic layer deposition of Al3Ta on itself. The slab was cut from the crystal at rev-vdW-DF2's lattice (a = 3.846, c = 8.550 Å), and is 8.1 Å thick, with its lowest 57% of atoms held and Al outermost. In rev-vdW-DF2 it had the lowest surface energy of 23 endings of 9 low-index faces that aren't polar, each in its smallest cell, at chemical potentials midway between those of the film's equilibria with its two neighbouring solids. In rev-vdW-DF2's tests of this slab with Cl, CO and an adatom, a finer k-mesh than the energies' moved an energy of adsorption by up to 0.01 eV (0.7%), a wider cell (where the site was the same) by 0.01 eV (0.6%), and more held layers by 0.04 eV (2.3%), where the percentages are of those energies' mean size.", "method": "Plane-wave PAW DFT. rev-vdW-DF2 made the structures and vibrations, from starts that learned potentials proposed, and r²SCAN+rVV10, optB88-vdW and RPBE are single points on those structures. optB88-vdW is close kin to rev-vdW-DF2, so their agreement shows little, and RPBE has no dispersion, so it binds large fragments too weakly. A star marks what is adsorbed. Each fragment is alone in its cell on a clean face, where a film that grows is crowded and rough. Energies are electronic, with no zero-point energy unless they say so. The slab is Al66Ta18, with its lowest 48 atoms held, in a cell of 1.40 nm² by 25 Å, with a dipole correction. Its k-mesh is 2×2 shifted for structures and 3×3 for energies, which are extrapolated from a Gaussian smearing of 0.2 eV. Each energy had a search for lower electronic states. rev-vdW-DF2's also tested for a magnet, and the other methods have spin only where it found one. Free molecules and solids were relaxed in rev-vdW-DF2 too, in cells and meshes of their own, and each method has one cutoff for them and the slab. Atoms count as bonded within 1.22 times the sum of their covalent radii plus 0.1 Å, and hollows of different stacking aren't told apart. Wavenumbers are with the slab held still, so by the reduced mass the stretch of a bond to one of its atoms is too low, by up to about half where that atom is much the lighter.", "search": "The learned potential PET-MAD relaxed 112 starts, which were made by docking it at random sites. It then tried 64 changes to the lowest. Another learned potential relaxed 144 more starts. DFT relaxed 2 of the proposed structures.", "known_errors": ["Against 9 binding energies of H, O and small molecules on Ru, Rh and Ir, derived from measurements, the mean absolute error was 0.33 eV (29% of the mean size) in rev-vdW-DF2, 0.49 (43%) in r²SCAN+rVV10, 0.33 (29%) in optB88-vdW and 0.29 (25%) in RPBE. In rev-vdW-DF2, all of them were too strong. RPBE's error is mostly that of NH₃ and two alkanes, which it binds too weakly or not at all. In rev-vdW-DF2, 7 differences between them of over 0.2 eV (0.61 on average) were 25% off, and 100% had the right sign. So rev-vdW-DF2 missed our pass mark (0.2 eV and 25%, with differences under 50% off and 85% right in sign). Trends between faces are barely tested. No measured case had a halogen, a precursor or a large ligand, or was on Mo or a compound.", "A random 75 early fragments were searched again, about three times as hard and from another seed. In rev-vdW-DF2 that found a state over 0.1 eV lower (3% of a mean formation energy) in 6 of them, by at most 0.8 eV. The larger ones among them had had about 50 to 65 starts on PET-MAD, where later ones have 112."], "first_starts_that_became_something_else_on_PET-MAD": {"cyclo[CCCH]*": 1, "CCHC*": 1}, "formation_energy_eV": {"reaction": "3 CH4(g) → CHCC* + 5.5 H2(g)", "rev-vdW-DF2": 4.04, "r²SCAN+rVV10": 4.53, "optB88-vdW": 3.97, "RPBE": 4.87, "range": "0.90 eV, 21% of their mean size (0.56 eV without RPBE)", "signs": "agree"}, "in_rev-vdW-DF2": {"bonded": "C to 2 Al and 1 Ta (×2); C to 2 Al", "bonds_to_the_slab_Å": {"C1–Al(s)": [1.98, 1.99], "C1–Ta(s)": [2.44], "C2–Ta(s)": [2.3], "C2–Al(s)": [2.48, 2.48], "C3–Al(s)": [2.07, 2.07]}, "own_bonds_Å": {"C1–C2": 1.35, "C2–C3": 1.4, "C3–H4": 1.1}, "bader_charge_e": -2.86, "bader_charges_e": {"C1": -1.39, "C2": -0.49, "C3": -1.02, "H4": 0.03}, "work_function_eV": {"clean": 4.01, "with_it": 4.13}, "d_band_centre_of_the_bonded_atoms_when_clean_eV": 0.47, "largest_move_of_a_slab_atom_Å": 0.13, "wavenumbers_cm-1": "287 306 323 411 424 519 537 800 952 1083 1538 2948", "poses_and_their_eV_above_it_on_the_structures_mesh": [["C to 2 Al and 1 Ta (×2); C to 2 Al", 0.0], ["C to 2 Al (×2)", 0.62]], "structure_Å": "C1 0.00 0.00 0.92; C2 0.00 -1.35 0.99; C3 0.00 -2.63 1.55; H4 0.00 -2.76 2.65; Ta(s) 0.00 -1.04 -1.30; Al(s) -1.45 1.07 0.09; Al(s) 1.46 1.07 0.09; Al(s) 1.38 -3.22 0.13; Al(s) -1.38 -3.22 0.13"}, "run_times": ["a search for a fragment's poses with the learned potential PET-MAD (88 atoms): 270 s on 16 vCPUs (AMD EPYC).", "relaxations with a learned potential, and not DFT (88 atoms): 21 s on one shared H100.", "rev-vdW-DF2 relaxation of a slab, 3 runs (84 to 88 atoms): 35 to 92 s each on 16 vCPUs (AMD EPYC, Intel Xeon).", "rev-vdW-DF2 single point on a slab, with a search for lower electronic states, 3 runs (84 to 88 atoms): 18 to 305 s each on 16 vCPUs (AMD EPYC, Intel Xeon).", "r²SCAN+rVV10 single point on a slab, with a search for lower electronic states, 2 runs (84 to 88 atoms): 126 to 238 s each on 16 vCPUs (AMD EPYC, Intel Xeon).", "optB88-vdW single point on a slab, with a search for lower electronic states, 2 runs (84 to 88 atoms): 29 to 69 s each on 16 vCPUs (AMD EPYC).", "RPBE single point on a slab, with a search for lower electronic states, 2 runs (84 to 88 atoms): 28 to 61 s each on 16 vCPUs (AMD EPYC).", "rev-vdW-DF2 force constants of an adsorbate by finite differences in the DFT code (88 atoms): 558 s on 16 vCPUs (AMD EPYC)."]}